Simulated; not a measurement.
{"formula": "C16H23N3O5", "space_group": "P1", "property": "refractive index and optical absorption", "method": {"name": "r²SCAN+rVV10 by independent particles, moved to HSE06's gap, without excitons, local fields, phonons or spin–orbit coupling", "program": "dft", "known_error": "In our tests on three crystals of molecules or rare-gas atoms the refractive index was 6 to 9% too high, partly because their relaxed cells are denser than the measured ones."}, "notes": ["Local fields, which are strong in a molecule or a molecular ion, would lower the index most along its bonds, and can halve the birefringence, though they hardly changed a carbonate's.", "The onsets rest on HSE06's gap, which is too narrow in such crystals, and leave out excitons, which lower a real edge and so take back much of that error, or reverse it. In our two tests, that gap lay 0.3 and 0.4 eV above the measured edge of absorption.", "Coordinates of k are in the reciprocal axes of the conventional cell.", "The remaining notes are on the crystal's structure and ground state.", "In a crystal of molecules, the gap in r²SCAN+rVV10 was typically 35 to 45% narrower than by G₀W₀ in our tests."], "values": {"refractive_index_at_long_wavelengths": 1.73, "electronic_permittivity": 2.99, "refractive_index_at_589_nm": 1.79, "refractive_index_at_589_nm_by_polarisation": {"at 51° from a": 1.56, "at 40° from b": 1.75, "at 38° from c": 2.02}, "birefringence_at_long_wavelengths": 0.355, "birefringence_at_589_nm": 0.459, "abbe_number": 14, "onset_of_direct_absorption_at_1_per_μm_eV": 3.84, "onset_above_band_gap_eV": 0.19, "onset_of_direct_absorption_at_10_per_μm_eV": 3.84, "direct_absorption_at_589_nm_per_μm": 0, "efficiency_of_an_ideal_solar_cell_0.5_μm_thick_by_direct_absorption_percent": 0.2}, "structure": {"cell": {"a": 5.285, "b": 5.594, "c": 14.055, "alpha": 80.27, "beta": 83.21, "gamma": 76.45}, "sites": [["C", "1a", 0, 0, 0], ["C", "1a", 0.007, 0.8815, 0.6069], ["C", "1a", 0.1087, 0.1661, 0.0522], ["C", "1a", 0.1461, 0.0897, 0.7227], ["C", "1a", 0.2122, 0.6768, 0.629], ["C", "1a", 0.2197, 0.8561, 0.1953], ["C", "1a", 0.2803, 0.3101, 0.9819], ["C", "1a", 0.3469, 0.8823, 0.7454], ["C", "1a", 0.3586, 0.3128, 0.32], ["C", "1a", 0.3804, 0.6752, 0.6978], ["C", "1a", 0.393, 0.5673, 0.3344], ["C", "1a", 0.6299, 0.5283, 0.3923], ["C", "1a", 0.7063, 0.6931, 0.8394], ["C", "1a", 0.8155, 0.882, 0.541], ["C", "1a", 0.8949, 0.3415, 0.1045], ["C", "1a", 0.9798, 0.089, 0.6539], ["H", "1a", 0.1266, 0.2492, 0.7594], ["H", "1a", 0.1061, 0.2324, 0.4242], ["H", "1a", 0.1594, 0.8657, 0.969], ["H", "1a", 0.1643, 0.4348, 0.9268], ["H", "1a", 0.2036, 0.3372, 0.272], ["H", "1a", 0.236, 0.5162, 0.5924], ["H", "1a", 0.2179, 0.6565, 0.3759], ["H", "1a", 0.3666, 0.4206, 0.0207], ["H", "1a", 0.4351, 0.1827, 0.9456], ["H", "1a", 0.5354, 0.5136, 0.7145], ["H", "1a", 0.4898, 0.8792, 0.4322], ["H", "1a", 0.5409, 0.208, 0.2884], ["H", "1a", 0.6054, 0.7714, 0.2225], ["H", "1a", 0.6322, 0.5252, 0.8664], ["H", "1a", 0.6532, 0.0437, 0.5327], ["H", "1a", 0.7963, 0.7434, 0.8966], ["H", "1a", 0.766, 0.241, 0.1528], ["H", "1a", 0.7786, 0.4726, 0.051], ["H", "1a", 0.8502, 0.661, 0.7777], ["H", "1a", 0.8268, 0.2518, 0.6348], ["H", "1a", 0.8675, 0.9034, 0.0484], ["H", "1a", 0.8929, 0.1146, 0.9404], ["H", "1a", 0.9778, 0.449, 0.1458], ["O", "1a", -0.0037, 0.8288, 0.2177], ["O", "1a", 0.2965, 0.0132, 0.1195], ["O", "1a", 0.2964, 0.1778, 0.4114], ["O", "1a", 0.4992, 0.8996, 0.8139], ["O", "1a", 0.7979, 0.3341, 0.3948], ["N", "1a", 0.4289, 0.7291, 0.2436], ["N", "1a", 0.6339, 0.7169, 0.4397], ["N", "1a", 0.8337, 0.6969, 0.4955]], "relaxed_in": "r²SCAN+rVV10", "starting_structure": "a measured one from the Crystallography Open Database"}, "ground_state": {"method": "r²SCAN+rVV10", "program": "dft", "energy_above_hull_meV_per_atom": 186, "magnetic_order": "none"}, "notes_on_the_results": {"notes": ["Every transition is moved up by 0.79 eV, which makes the least direct gap 3.84 eV, as in HSE06. The band gap in HSE06 is 3.65 eV, and without phonons nothing is absorbed between the two.", "The transition across r²SCAN+rVV10's least direct gap, at a point near k = (0.33, −0.07, 0), is allowed: its Kane energy 2|p|²/m is 1.75 eV, as a mean over polarisations.", "The polarisations' onsets lie close together: their spread, from where one reaches 1 per μm to where all do, is 0.08 eV.", "Up to 11 eV, the mean ε₂, smoothed by 0.1 eV, has 6 peaks, of which the lowest in energy and the most prominent are 6.8 at 3.9 eV, 1.2 at 4.9 eV, 1.2 at 6.3 eV and 1.3 at 8.5 eV."]}, "run_times": {"this_property": ["HSE06 single point with band energies (47 atoms, 24 k-points, bands at 5 k-points): 1.7 min on 16 vCPUs (Intel Xeon).", "r²SCAN+rVV10 single point with independent-particle optics (47 atoms, 50 k-points, 170 bands, k·p interpolation between the k-points): 63 s on 16 vCPUs (Intel Xeon).", "r²SCAN+rVV10 single point with independent-particle optics (47 atoms, 50 k-points, 1 k-point for the optics, 64 empty bands): 49 s on 16 vCPUs (Intel Xeon).", "Together these used 57 vCPU-minutes."]}}